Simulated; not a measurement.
{"material": "amorphous Hf₆₆Si₂₁Al₁₃ oxynitride with 10% N", "family": "amorphous high-κ oxides", "design": {"base": "Hf", "second": "Al", "second_percent": 13, "third": "Si", "third_percent": 21, "fourth": null, "fourth_percent": 0, "nitrogen": 10}, "nominal_atomic_percent": {"Al": 4.57, "Hf": 23.22, "N": 6.48, "O": 58.34, "Si": 7.39}, "method": "One cell of this glass, which learned potentials quenched from the melt and DFT then relaxed. One cell's values scatter about the glass's. Springs kept the hot anions from pairing. So fast a quench leaves more disorder than a real glass has, and the composition may really crystallise or unmix. VASP then calculated the cells in r²SCAN+rVV10 at one k-point, without spin. A cell counts as relaxed if no force is over 0.15 eV/Å. A learned potential proposes how the ions follow a strain or a field, and directions in which it slides are pinned. That can leave one cell's modulus a fifth too high. The moduli are Voigt's averages, an upper bound. Neighbours are counted within 1.32 times the cation's usual distance to its three nearest anions, and their means are over the cations. The mean bond length averages each kind of bond's median. The formation energy is from the elements' crystals and molecules, whose runs had their own cutoff and k-meshes, with no correction. The electrons' responses are plain r²SCAN's. The spectrum is of independent electrons on a finer mesh, with the empty bands raised by HSE06's shift. Tauc's line is fitted where α is 30,000 to 200,000 per cm, and no gap is given where it ends well below the cells' lowest transitions. The index is at 633 nm, from ε∞ in a finite field, with that spectrum's dispersion.", "check_against_measurements": {"summary": "Against measurements on dense films and bulk glasses of oxides and oxynitrides, this method's mean error, and its root-mean-square error in a change, were: density 1% low and 5% (45 cases); Young's modulus 18% low and 21% (29 cases); index 1% high and 3% (34 cases); dielectric constant κ 3% low and 37% (76 cases); Tauc gap 13% low and 23% (31 cases, and 1 with no value). Over amorphous materials of all sorts, they were 1% high and 2% for 50 bond lengths, and 1% high and 13% for 53 coordination numbers. No formation energy or thermal conductivity was compared.", "properties": {"density": {"bar": "met", "least_change_taken_as_resolved": "12%"}, "Young's modulus": {"bar": "missed, with an error in a change of 21% (23% among films), against a bar of 11% and 64% for predicting no change", "least_change_taken_as_resolved": "26%"}, "refractive index": {"bar": "missed, with an error in a change of 4.1% among films, against a bar of 3.5% and 19% for predicting no change", "least_change_taken_as_resolved": "7%"}, "dielectric constant κ": {"bar": "missed, with an error in a change of 37% (45% among films), against a bar of 15% and 90% for predicting no change", "least_change_taken_as_resolved": "57%"}, "Tauc gap": {"bar": "missed, with an error in a change of 23%, against a bar of 9% and 39% for predicting no change", "least_change_taken_as_resolved": "26%"}, "mean bond length": {"bar": "missed, with an error in a change of 2.7% among films, against a bar of 2% and 22% for predicting no change", "least_change_taken_as_resolved": "4%"}, "mean coordination number": {"bar": "missed, with an error in a change of 13% (15% among films), against a bar of 10% and 69% for predicting no change", "least_change_taken_as_resolved": "17%"}}}, "atoms_in_the_cell": {"Al": 4, "Hf": 23, "N": 6, "O": 57, "Si": 7}, "density_g_per_cm3": 7.51, "youngs_modulus_gpa": 124.595, "mean_coordination": 5.588, "mean_bond_length_angstrom": 2.021, "formation_energy_ev_per_atom": -3.272, "static_dielectric_constant": 14.414, "refractive_index": 1.999, "tauc_gap_ev": 4.579, "bulk_modulus_gpa": 98.331, "shear_modulus_gpa": 48.337, "electronic_dielectric_constant": 3.875, "hse06_gap_between_levels_at_gamma_ev": 4.315, "failures": [], "structure_from_the_learned_potential": {"cubic_cell_side_angstrom": 10.645, "positions_angstrom": {"Al": [[5.35, 0.265, 5.683], [2.384, 2.167, 3.476], [5.676, 5.047, 0.741], [9.456, 2.477, 2.963]], "Hf": [[1.292, 10.023, 2.453], [5.252, 5.795, 4.731], [4.108, 7.561, 1.756], [7.594, 10.043, 7.897], [0.792, 2.746, 8.673], [6.292, 2.466, 9.455], [6.112, 8.148, 10.029], [0.525, 1.089, 5.812], [7.222, 7.949, 2.521], [1.962, 5.247, 1.391], [6.905, 5.674, 8.113], [2.575, 9.067, 5.107], [3.544, 5.155, 9.213], [3.353, 2.327, 0.501], [3.334, 2.814, 6.202], [8.833, 5.632, 0.043], [4.545, 10.56, 2.751], [8.066, 0.41, 4.528], [10.548, 4.314, 5.986], [9.58, 8.838, 10.35], [3.137, 0.318, 8.51], [5.901, 2.714, 3.257], [4.37, 7.634, 7.364]], "N": [[1.997, 1.586, 7.297], [5.598, 7.129, 3.377], [3.364, 7.166, 5.505], [3.024, 9.037, 2.743], [8.457, 9.167, 3.695], [5.234, 6.403, 8.936]], "O": [[8.748, 7.566, 1.004], [1.015, 9.642, 6.458], [6.047, 0.709, 4.052], [4.591, 1.345, 6.807], [5.914, 8.85, 8.104], [8.522, 4.687, 6.41], [7.056, 4.683, 10.111], [1.463, 2.862, 4.949], [9.791, 4.044, 3.781], [10.228, 2.512, 6.865], [10.1, 2.357, 1.387], [2.405, 3.43, 2.169], [8.142, 6.821, 9.129], [5.582, 4.411, 2.389], [9.365, 10.544, 6.216], [2.688, 6.202, 3.049], [6.005, 6.533, 6.43], [9.997, 1.198, 4.034], [4.595, 1.215, 9.674], [0.977, 4.5, 7.602], [7.749, 2.191, 0.096], [4.289, 9.935, 4.72], [3.494, 4.672, 4.969], [10.625, 5.543, 1.657], [0.235, 7.449, 9.672], [3.931, 5.705, 0.727], [2.128, 7.302, 0.629], [9.176, 6.664, 3.676], [9.537, 9.207, 8.239], [6.316, 4.008, 5.023], [8.22, 5.007, 1.88], [7.785, 2.064, 3.045], [2.616, 0.955, 2.024], [3.832, 4.065, 7.652], [9.747, 3.953, 9.969], [7.781, 2.052, 5.767], [2.692, 6.984, 8.623], [10.032, 1.512, 9.472], [2.076, 9.436, 9.416], [2.073, 4.11, 10.247], [3.513, 9.436, 7.06], [1.816, 0.402, 4.293], [5.004, 1.691, 1.725], [0.553, 8.638, 3.876], [6.631, 3.651, 7.679], [7.647, 9.509, 9.972], [9.699, 7.91, 5.889], [0.026, 9.819, 0.976], [3.999, 2.196, 4.232], [6.24, 6.798, 0.898], [7.111, 1.145, 8.297], [5.924, 9.359, 1.939], [4.379, 8.622, 0.037], [4.773, 3.698, 10.347], [0.948, 5.749, 5.011], [6.846, 10.085, 6.026], [2.069, 1.544, 9.877]], "Si": [[9.343, 2.427, 10.604], [1.822, 7.879, 9.761], [2.488, 5.948, 4.673], [9.493, 5.322, 2.817], [10.145, 9.191, 6.756], [9.665, 8.144, 4.241], [7.384, 3.501, 6.201]]}}, "structure_relaxed_by_dft": {"cubic_cell_side_angstrom": 10.613, "positions_angstrom": {"Al": [[5.307, 0.258, 5.676], [2.377, 2.142, 3.499], [5.686, 5.037, 0.788], [9.418, 2.475, 2.952]], "Hf": [[1.304, 10.006, 2.428], [5.229, 5.751, 4.608], [4.103, 7.534, 1.717], [7.606, 10.019, 7.838], [0.793, 2.702, 8.661], [6.241, 2.472, 9.409], [6.102, 8.179, 10.014], [0.503, 1.075, 5.806], [7.221, 7.956, 2.507], [1.966, 5.205, 1.412], [6.874, 5.667, 8.088], [2.572, 9.043, 5.065], [3.542, 5.139, 9.212], [3.323, 2.309, 0.496], [3.319, 2.819, 6.233], [8.876, 5.663, 10.598], [4.567, 10.522, 2.703], [8.023, 0.423, 4.503], [10.563, 4.276, 5.963], [9.554, 8.839, 10.297], [3.096, 0.26, 8.502], [5.864, 2.72, 3.278], [4.382, 7.592, 7.327]], "N": [[1.988, 1.537, 7.286], [5.574, 7.222, 3.393], [3.343, 7.159, 5.476], [3.034, 9.018, 2.718], [8.467, 9.168, 3.673], [5.204, 6.41, 8.922]], "O": [[8.673, 7.565, 0.962], [1.023, 9.619, 6.416], [6.016, 0.728, 4.042], [4.581, 1.352, 6.806], [5.94, 8.8, 8.059], [8.539, 4.677, 6.378], [7.048, 4.728, 10.086], [1.428, 2.856, 4.964], [9.735, 4.041, 3.765], [10.194, 2.494, 6.887], [10.06, 2.369, 1.374], [2.391, 3.407, 2.206], [8.121, 6.84, 9.065], [5.553, 4.507, 2.51], [9.318, 10.488, 6.217], [2.745, 6.16, 3.051], [5.932, 6.443, 6.382], [9.955, 1.208, 4.034], [4.537, 1.214, 9.659], [1.104, 4.429, 7.547], [7.699, 2.217, 0.089], [4.257, 9.94, 4.672], [3.459, 4.65, 5.02], [10.599, 5.539, 1.649], [0.157, 7.292, 9.707], [3.916, 5.666, 0.735], [2.115, 7.247, 0.622], [9.133, 6.668, 3.627], [9.561, 9.149, 8.22], [6.311, 3.978, 5.032], [8.187, 5.029, 1.822], [7.747, 2.07, 3.033], [2.634, 0.944, 2.003], [3.925, 3.987, 7.713], [9.738, 3.927, 9.903], [7.801, 2.037, 5.771], [2.644, 6.922, 8.582], [9.97, 1.463, 9.444], [1.924, 9.347, 9.346], [2.084, 4.053, 10.249], [3.528, 9.404, 7.029], [1.799, 0.434, 4.261], [4.99, 1.73, 1.733], [0.59, 8.606, 3.862], [6.668, 3.637, 7.681], [7.658, 9.522, 9.911], [9.677, 7.869, 5.859], [0.004, 9.793, 0.993], [3.985, 2.214, 4.257], [6.144, 6.812, 0.915], [7.035, 1.116, 8.28], [5.96, 9.369, 1.839], [4.326, 8.651, 10.606], [4.786, 3.684, 10.391], [0.926, 5.744, 4.964], [6.811, 10.054, 5.986], [2.025, 1.486, 9.86]], "Si": [[9.295, 2.417, 10.558], [1.751, 7.78, 9.719], [2.479, 5.933, 4.677], [9.447, 5.313, 2.789], [10.135, 9.14, 6.733], [9.661, 8.126, 4.214], [7.399, 3.489, 6.194]]}}, "run_times": ["melt and quench on the learned potential PET-MAD-S 1.6 (with VASP's single points, to correct its pressure), 6 runs (97 to 102 atoms): 4,451 to 5,090 s each on 4 vCPUs (AMD EPYC, Intel Xeon).", "r²SCAN+rVV10 relaxation in VASP, 6 runs (97 to 102 atoms): 380 to 642 s each on 16 vCPUs (AMD EPYC, Intel Xeon).", "r²SCAN response to a field in VASP, 4 runs (97 to 102 atoms): 726 to 1,857 s each on 16 vCPUs (AMD EPYC, Intel Xeon).", "r²SCAN+rVV10 force constants in VASP, 4 runs (97 to 102 atoms): 459 to 781 s each on 16 vCPUs (AMD EPYC, Intel Xeon).", "r²SCAN+rVV10 elastic constants in VASP, 6 runs (97 to 102 atoms): 618 to 1,461 s each on 16 vCPUs (AMD EPYC, Intel Xeon).", "HSE06 levels in VASP, 4 runs (97 to 102 atoms): 114 to 196 s each on 16 vCPUs (AMD EPYC, Intel Xeon).", "r²SCAN optical spectrum in VASP, 4 runs (97 to 102 atoms): 599 to 973 s each on 16 vCPUs (AMD EPYC, Intel Xeon)."]}